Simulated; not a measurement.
{"formula": "Sc", "space_group": "P6_3/mmc", "property": "relaxed structure and ground state", "method": {"name": "rev-vdW-DF2", "program": "VASP 6.6.1", "in_general": "The crystal is relaxed with density functional theory in VASP, a plane-wave PAW code, using rev-vdW-DF2, a nonlocal van der Waals functional, with spin. DFT starts from a learned potential's guess (PET-MAD or PET-OMat) where that lies near the starting structure, and from the starting structure too where the guess goes far. A few collinear magnetic orders are tried wherever a moment survives, and the relaxation keeps the starting symmetry unless such an order lowers it. All this is at 0 K, for perfectly ordered crystals, without zero-point energy, spin–orbit coupling or a Hubbard U. VASP gives the energies, forces and stresses, and our own optimiser moves the atoms and the cell, with the stress corrected for the finite cutoff."}, "values": {"volume_Å3_per_atom": 23.89, "density_g_per_cm3": 3.12, "formation_energy_eV_per_atom": 0.0, "band_gap_eV": 0.0, "magnetic_order": "none"}, "structure": {"cell": {"a": 3.29, "c": 5.097}, "sites": [["Sc", "2c", "1/3", "2/3", 0.25]], "relaxed_in": "rev-vdW-DF2", "starting_structure": "a measured one from the Crystallography Open Database", "before_relaxation": {"space_group": "P6_3/mmc", "cell": {"a": 3.309, "c": 5.268}, "sites": [["Sc", "2c", "1/3", "2/3", 0.25]]}}, "measured": ["Measured at an unlisted temperature: a = 3.309 Å and c = 5.268 Å (Saw et al., Physical Review B, 1983; COD 9011704). The relaxed volume is 4.3% smaller."], "notes_on_the_results": {"notes": ["Relaxed Sc: space group P6_3/mmc, 2 atoms in the primitive cell, 23.89 Å³ per atom, 3.12 g/cm³", "Neighbours: Sc has 12 Sc (6 at 3.18 and 6 at 3.29 Å) [anticuboctahedron].", "Formation energy: 0.000 eV per atom, from hcp Sc (space group P6_3/mmc).", "Magnetism: no moments. No lower state came from starting with parallel or opposed spins.", "Band gap (rev-vdW-DF2): none, so it is a metal. The density of states at the Fermi level, averaged over about 0.1 eV, is 2.00 per eV per atom."]}, "run_times": {"this_calculation": ["VASP, rev-vdW-DF2 single point, 6 runs (light settings): from 22 s (2 atoms, 144 k-points, spin-polarised) to 89 s (4 atoms, 576 k-points, spin-polarised) on 16 vCPUs, summing to 4.3 min.", "The learned potential PET-OMat, finite-difference Hessian to precondition DFT's relaxation, 2 runs (2 atoms): 7 to 9 s each on 4 vCPUs (AMD EPYC).", "VASP, rev-vdW-DF2 relaxation, 2 runs (2 atoms): 56 s (2,816 k-points, 3 steps) and 2.8 min (1,152 k-points, 5 steps) on 16 vCPUs (AMD EPYC).", "VASP, rev-vdW-DF2 single point with band energies (2 atoms, 1,152 k-points, bands at 198 k-points): 41 s on 16 vCPUs (AMD EPYC).", "Together these used 2.3 vCPU-hours."]}}